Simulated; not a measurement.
{"material": "amorphous Ti₀.₅Y₀.₅O₁.₀₇N₀.₄₆ on Ge", "family": "amorphous insulators on silicon, germanium and other cubic channels", "design": {"channel": "Ge", "host": "Y", "guest": "Ti", "share": 0.5, "nitrogen": 0.3}, "what": "one cell of amorphous Ti₀.₅Y₀.₅O₁.₀₇N₀.₄₆", "formula": "Ti21Y21N19O45", "method": "Quenched from the melt with the learned potential PET-MAD, which also gave the vibrations, and relaxed with its cell in r²SCAN (our DFT code). The gap with vibrations is from one snapshot, so its difference from the gap at rest is noisy. A gap is at Γ. It passes over one filled level for every 20 anions, and up to as many empty ones that are spread over fewer than ten atoms. The optical permittivity is from r²SCAN in VASP.", "check_against_measurements": {"summary": "This method failed its check, against internal photoemission from one group on 12 channels and photoemission from seven groups on silicon. Between channels, a change in the insulator's conduction edge over the channel's valence edge was 0.68 eV off (root mean square), where 0.5 was allowed and predicting no change gives 0.70. A change of insulator was 0.69 eV off for electrons, against 0.64, and 0.87 for holes, against 0.92. Without silica, both were about twice as far off as predicting no change. Against internal photoemission, the conduction edges of insulators other than silica lay 0.5 eV too low on silicon, on average, and 0.5 eV too high on germanium. Barriers for holes were 0.7 eV too high on average, and Al₂O₃'s and HfO₂'s on silicon 0.9 to 2.3 eV too high. Nine of the alloy channels weren't compared, SiGe among them. The channel's gap, which the barrier for electrons subtracts, is unchecked, as are the density, the permittivity and the bonds.", "properties": {}}, "caveats": ["By our own rule, a cell is partly crystallised if its cations' strongest Bragg peak is over half a perfect crystal's. Glassy ones have 0.15 to 0.4 of it, and some lie between.", "The hybrid's gaps of these glasses can miss those of real films by about 2 eV either way. Silica's is 9.9 eV against a measured 8.9 (Afanas'ev and Stesmans, 2000)."], "quench_ps": 13.8, "partly_crystallised": false, "density_g_cm3": 4.443, "optical_permittivity_zz": 5.093, "gap_ev": {"r2scan": 2.768, "hse06": 3.701, "dielectric_dependent_pbe0": 4.008, "dielectric_dependent_pbe0_with_vibrations": 4.055}, "cations": {"Ti": {"anions_around": 5.143, "median_bond_angstrom": 1.937}, "Y": {"anions_around": 6.619, "median_bond_angstrom": 2.336}}, "largest_force_left_ev_angstrom": 0.232, "structure_from_learned_potential": {"lattice_angstrom": [[11.347, 0.0, 0.0], [0.0, 11.347, 0.0], [0.0, 0.0, 11.347]], "sites_fractional": [["O", 0.1016, 0.5798, 0.0986], ["Y", 0.534, 0.9733, 0.687], ["O", 0.8942, 0.0202, 0.2214], ["O", 0.0252, 0.7588, 0.6119], ["Ti", 0.5351, 0.262, 0.5018], ["Ti", 0.0053, 0.4056, 0.0373], ["Ti", 0.7083, 0.3364, 0.2586], ["Ti", 0.7341, 0.6383, 0.2652], ["Ti", 0.1584, 0.6103, 0.9355], ["Ti", 0.4935, 0.5366, 0.2459], ["O", 0.5213, 0.8274, 0.5498], ["O", 0.4, 0.2749, 0.3993], ["O", 0.2978, 0.1791, 0.2386], ["O", 0.7694, 0.8048, 0.9192], ["O", 0.1836, 0.6825, 0.7765], ["O", 0.4348, 0.1864, 0.0313], ["O", 0.1901, 0.9711, 0.2077], ["Ti", 0.1433, 0.6162, 0.5858], ["O", 0.7139, 0.5821, 0.8983], ["O", 0.2151, 0.3959, 0.3696], ["O", 0.0592, 0.3742, 0.1897], ["N", 0.4419, 0.3962, 0.1734], ["O", 0.1717, 0.047, 0.9712], ["Ti", 0.228, 0.1915, 0.4033], ["O", 0.8494, 0.8501, 0.4709], ["N", 0.2316, 0.2595, 0.5637], ["O", 0.0137, 0.5313, 0.6643], ["O", 0.0657, 0.774, 0.2665], ["N", 0.0459, 0.9224, 0.7795], ["N", 0.6627, 0.4958, 0.2133], ["N", 0.0084, 0.1779, 0.7768], ["O", 0.3421, 0.6163, 0.2305], ["Y", 0.1047, 0.35, 0.7006], ["Y", 0.6179, 0.5258, 0.5565], ["Y", 0.8912, 0.9713, 0.625], ["Y", 0.2458, 0.7762, 0.1747], ["O", 0.2894, 0.5202, 0.9395], ["N", 0.3122, 0.2838, 0.8027], ["O", 0.5102, 0.3901, 0.8928], ["Y", 0.8693, 0.4987, 0.7865], ["O", 0.0598, 0.4438, 0.8863], ["Ti", 0.3142, 0.4002, 0.5047], ["Y", 0.6447, 0.7321, 0.7803], ["O", 0.2534, 0.7389, 0.533], ["N", 0.2476, 0.4928, 0.6211], ["O", 0.2216, 0.3146, 0.0425], ["O", 0.7964, 0.0998, 0.5049], ["Y", 0.8439, 0.9257, 0.059], ["Ti", 0.4666, 0.2375, 0.2363], ["O", 0.4606, 0.3878, 0.6016], ["Y", 0.1306, 0.1641, 0.1279], ["Y", 0.6021, 0.2743, 0.7553], ["Ti", 0.123, 0.0627, 0.8196], ["N", 0.7754, 0.3237, 0.8502], ["O", 0.3822, 0.8507, 0.3058], ["Y", 0.8935, 0.6574, 0.5045], ["Y", 0.0323, 0.966, 0.3365], ["O", 0.8445, 0.2956, 0.3457], ["Ti", 0.3628, 0.3084, 0.9598], ["N", 0.6774, 0.2496, 0.1274], ["N", 0.684, 0.3333, 0.5722], ["Y", 0.3848, 0.4985, 0.7663], ["Y", 0.2444, 0.4505, 0.1824], ["O", 0.771, 0.6063, 0.6551], ["N", 0.6906, 0.6713, 0.4285], ["N", 0.8886, 0.5716, 0.3143], ["Y", 0.6091, 0.0984, 0.0091], ["Ti", 0.8165, 0.2587, 0.5062], ["O", 0.0766, 0.5774, 0.449], ["O", 0.4924, 0.0617, 0.2406], ["Ti", 0.3327, 0.1778, 0.6761], ["O", 0.7112, 0.8833, 0.6573], ["O", 0.5901, 0.1009, 0.8217], ["Ti", 0.8298, 0.6701, 0.9806], ["Ti", 0.0401, 0.76, 0.7751], ["Y", 0.4147, 0.721, 0.4393], ["Ti", 0.8842, 0.2033, 0.8877], ["Ti", 0.9791, 0.6527, 0.2053], ["Ti", 0.5411, 0.8725, 0.194], ["N", 0.4896, 0.1516, 0.6099], ["N", 0.6644, 0.9487, 0.1236], ["N", 0.6092, 0.2409, 0.3483], ["Y", 0.1962, 0.916, 0.5888], ["Ti", 0.6808, 0.8279, 0.483], ["O", 0.8689, 0.4858, 0.0399], ["N", 0.2761, 0.0363, 0.4333], ["Y", 0.3286, 0.9016, 0.9156], ["N", 0.9704, 0.666, 0.8938], ["N", 0.8428, 0.7238, 0.1424], ["O", 0.9724, 0.2465, 0.0222], ["O", 0.487, 0.8478, 0.8238], ["Ti", 0.3342, 0.0085, 0.2842], ["O", 0.412, 0.8862, 0.0862], ["O", 0.8078, 0.0725, 0.9403], ["O", 0.2166, 0.7576, 0.9871], ["O", 0.5688, 0.7075, 0.214], ["Y", 0.6709, 0.419, 0.0063], ["O", 0.4691, 0.5283, 0.4101], ["O", 0.0444, 0.9949, 0.5213], ["Y", 0.716, 0.067, 0.2937], ["Y", 0.0154, 0.398, 0.375], ["O", 0.5229, 0.6049, 0.6989], ["O", 0.0835, 0.1743, 0.3343], ["O", 0.6296, 0.9074, 0.3541], ["O", 0.9548, 0.3245, 0.5549], ["N", 0.2794, 0.0276, 0.7354]]}, "structure_after_r2scan": {"lattice_angstrom": [[11.1, 0.006, 0.638], [0.006, 11.582, 0.025], [0.638, 0.025, 11.253]], "sites_fractional": [["O", 0.1378, 0.6197, 0.1438], ["Y", 0.5268, 0.9678, 0.6986], ["O", 0.8956, 0.0326, 0.1971], ["O", 0.9692, 0.7879, 0.6631], ["Ti", 0.5433, 0.2651, 0.4885], ["Ti", 0.9669, 0.3883, 0.0453], ["Ti", 0.734, 0.3681, 0.2566], ["Ti", 0.7275, 0.6499, 0.292], ["Ti", 0.1666, 0.6508, 0.9603], ["Ti", 0.4881, 0.5471, 0.2597], ["O", 0.5055, 0.8735, 0.5358], ["O", 0.4177, 0.2942, 0.3909], ["O", 0.3252, 0.1838, 0.2245], ["O", 0.8211, 0.7679, 0.8891], ["O", 0.1473, 0.6904, 0.7994], ["O", 0.464, 0.0933, 0.8835], ["O", 0.187, 0.9943, 0.2176], ["Ti", 0.1404, 0.616, 0.6305], ["O", 0.7173, 0.5507, 0.9021], ["O", 0.2279, 0.4113, 0.3485], ["O", 0.0696, 0.4001, 0.1609], ["N", 0.4796, 0.4115, 0.1647], ["O", 0.2179, 0.082, 0.9563], ["Ti", 0.2331, 0.2211, 0.3865], ["O", 0.8475, 0.8774, 0.4591], ["N", 0.2241, 0.279, 0.544], ["O", 0.0098, 0.5324, 0.7103], ["O", 0.0268, 0.8147, 0.2362], ["N", 0.0338, 0.9129, 0.868], ["N", 0.6591, 0.5011, 0.3126], ["N", 0.0188, 0.1573, 0.7682], ["O", 0.3504, 0.6196, 0.2239], ["Y", 0.1028, 0.3441, 0.7018], ["Y", 0.614, 0.5211, 0.5438], ["Y", 0.8674, 0.9806, 0.6372], ["Y", 0.2327, 0.7812, 0.2018], ["O", 0.2757, 0.5333, 0.9437], ["N", 0.2826, 0.265, 0.7692], ["O", 0.4858, 0.3363, 0.8747], ["Y", 0.8363, 0.4502, 0.7415], ["O", 0.9763, 0.3777, 0.8797], ["Ti", 0.3179, 0.4186, 0.4947], ["Y", 0.6465, 0.7089, 0.7807], ["O", 0.2577, 0.7334, 0.5742], ["N", 0.245, 0.4923, 0.6325], ["O", 0.2647, 0.2953, 0.0307], ["O", 0.8391, 0.1141, 0.4871], ["Y", 0.8786, 0.9153, 0.0488], ["Ti", 0.4919, 0.2524, 0.2244], ["O", 0.4596, 0.3873, 0.5868], ["Y", 0.1378, 0.1717, 0.1336], ["Y", 0.608, 0.2346, 0.7372], ["Ti", 0.129, 0.0484, 0.8223], ["N", 0.7543, 0.2822, 0.8528], ["O", 0.3123, 0.8579, 0.3621], ["Y", 0.8917, 0.6944, 0.514], ["Y", 0.9974, 0.9929, 0.3471], ["O", 0.8669, 0.3428, 0.339], ["Ti", 0.3412, 0.2172, 0.9039], ["N", 0.6266, 0.2181, 0.11], ["N", 0.6904, 0.331, 0.5714], ["Y", 0.3788, 0.4658, 0.773], ["Y", 0.2669, 0.4614, 0.1378], ["O", 0.7658, 0.5903, 0.6416], ["N", 0.6733, 0.6965, 0.4522], ["N", 0.8975, 0.6042, 0.321], ["Y", 0.6485, 0.082, 0.9562], ["Ti", 0.834, 0.2703, 0.49], ["O", 0.0704, 0.603, 0.4857], ["O", 0.5014, 0.0403, 0.2563], ["Ti", 0.3187, 0.1593, 0.6221], ["O", 0.7004, 0.8531, 0.6507], ["O", 0.6881, 0.0633, 0.7469], ["Ti", 0.823, 0.6422, 0.9928], ["Ti", 0.9946, 0.77, 0.8174], ["Y", 0.4199, 0.7349, 0.4517], ["Ti", 0.902, 0.2084, 0.8904], ["Ti", 0.9721, 0.6771, 0.185], ["Ti", 0.5611, 0.8762, 0.1923], ["N", 0.4926, 0.1469, 0.5949], ["N", 0.6714, 0.9386, 0.0851], ["N", 0.6409, 0.2471, 0.3363], ["Y", 0.2137, 0.917, 0.5516], ["Ti", 0.6755, 0.8503, 0.4786], ["O", 0.8065, 0.4253, 0.0974], ["N", 0.2912, 0.0779, 0.4437], ["Y", 0.3577, 0.9254, 0.9557], ["N", 0.9872, 0.6276, 0.9853], ["N", 0.8096, 0.7178, 0.1403], ["O", 0.9683, 0.2316, 0.0468], ["O", 0.5022, 0.8411, 0.8435], ["Ti", 0.3354, 0.0148, 0.2911], ["O", 0.4063, 0.8855, 0.1323], ["O", 0.8419, 0.0671, 0.944], ["O", 0.2305, 0.7873, 0.003], ["O", 0.5643, 0.7026, 0.2369], ["Y", 0.6292, 0.3841, 0.995], ["O", 0.4374, 0.5453, 0.4263], ["O", 0.0435, 0.9784, 0.5286], ["Y", 0.7067, 0.0787, 0.2499], ["Y", 0.0312, 0.4509, 0.3715], ["O", 0.519, 0.5894, 0.7113], ["O", 0.086, 0.1932, 0.3322], ["O", 0.6537, 0.9049, 0.3255], ["O", 0.9485, 0.3531, 0.562], ["N", 0.2681, 0.0199, 0.7079]]}, "run_times": ["r²SCAN and HSE06 on the channel's crystal in our DFT code (8 atoms): 44 s on 16 vCPUs (Intel Xeon).", "melt, quench and vibrations of the glass with PET-MAD, 6 runs (106 atoms): 1,132 to 1,298 s each on 4 vCPUs (Intel Xeon).", "r²SCAN relaxation of the glass in our DFT code, 6 runs (106 atoms): 189 to 820 s each on 16 vCPUs (AMD EPYC, Intel Xeon).", "levels of the glass in our DFT code, once with HSE06 and twice with dielectric-dependent PBE0, 6 runs (106 atoms): 307 to 588 s each on 16 vCPUs (AMD EPYC, Intel Xeon).", "melt and quench of the insulator on the channel with PET-MAD, 10 runs (233 atoms): 724 to 2,183 s each on 16 vCPUs (AMD EPYC, Intel Xeon).", "r²SCAN relaxation of the stack in our DFT code, 10 runs (233 atoms): 303 to 699 s each on 16 vCPUs (AMD EPYC, Intel Xeon)."]}